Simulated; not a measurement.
{"formula": "CsAsBrF3", "space_group": "P-1", "property": "electric field gradients and quadrupole couplings", "method": {"name": "r²SCAN", "program": "dft", "known_error": "In our tests on 74 crystals, 83 quadrupole couplings of various elements lay typically 10% from the measured ones, and within 25% four times in five, though small ones can be far off."}, "notes": ["The gradients are for atoms at rest. Vzz is the tensor's principal value of largest size. A coupling is the size of eQVzz/h, for the isotope's tabulated quadrupole moment Q (Stone, IAEA, INDC(NDS)-0833, 2021). A site's number counts its element's sites in the structure's order.", "The remaining notes are on the crystal's structure and ground state.", "The gap of a halide in r²SCAN is typically 25 to 35% too narrow, by our tests."], "caution": "The crystal's structure or ground state is in some doubt; see the notes after the results.", "values": {"sites": {"Cs": {"Vzz_1e21_V_per_m2": -2.06, "asymmetry": 0.15, "isotope": "133Cs", "quadrupole_coupling_size_MHz": 0.171, "highest_NQR_line_MHz": 0.037}, "As": {"Vzz_1e21_V_per_m2": -23.8, "asymmetry": 0.09, "isotope": "75As", "quadrupole_coupling_size_MHz": 179, "highest_NQR_line_MHz": 89.5}, "Br": {"Vzz_1e21_V_per_m2": -7.97, "asymmetry": 0.27, "Vzz_axis": "at 88° to its shortest bond (to As)", "isotope": "79Br", "quadrupole_coupling_size_MHz": 59.5, "highest_NQR_line_MHz": 30.1}, "F1": {"Vzz_1e21_V_per_m2": 16.8, "asymmetry": 0.06}, "F2": {"Vzz_1e21_V_per_m2": 14.5, "asymmetry": 0.06}, "F3": {"Vzz_1e21_V_per_m2": 15.2, "asymmetry": 0.09}}}, "structure": {"cell": {"a": 4.91, "b": 8.19, "c": 8.865, "alpha": 115.59, "beta": 97.34, "gamma": 107.05}, "sites": [["Cs", "2i", -0.0029, 0.3331, 0.1751], ["As", "2i", 0.34, 0.1476, 0.7111], ["Br", "2i", 0.5041, 0.7897, 0.5861], ["F", "2i", 0.2709, 0.7411, 0.1972], ["F", "2i", 0.3023, 0.1305, 0.9034], ["F", "2i", 0.328, 0.3852, 0.8056]], "relaxed_in": "r²SCAN", "starting_structure": "a calculated one from the Open Quantum Materials Database"}, "ground_state": {"method": "r²SCAN", "program": "dft", "energy_above_hull_meV_per_atom": 0, "magnetic_order": "none"}, "notes_on_the_results": {"notes": ["By Löwdin's projections, Br's p orbital along the axis of Vzz holds 1.88 electrons, and the two across it 1.80 each on average. These counts move charge from anions to cations, so they compare only between sites with like neighbours, and to about 0.03 electron. In our tests an imbalance of under 0.2 electron followed the gradient poorly.", "The remaining notes are on the crystal's structure and ground state.", "Started from a learned potential's guess instead, DFT relaxes the crystal into another form, with space group C2/m and 23.91 Å³ per atom, which is 5 meV per atom lower."]}, "run_times": {"this_property": ["r²SCAN single point with electric field gradients (12 atoms, 144 k-points): 7 s on 16 vCPUs (AMD EPYC).", "r²SCAN single point (12 atoms, 144 k-points): 13 s on 16 vCPUs (Intel Xeon).", "Together these used 5.3 vCPU-minutes."]}}